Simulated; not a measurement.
{"formula": "Rb3Sn2Br4Cl3", "space_group": "Imm2", "property": "spin–orbit splittings at the band edges", "method": {"name": "r²SCAN with spin–orbit coupling", "program": "dft", "known_error": "In our tests on 11 semiconductors with no atom heavier than tellurium, r²SCAN's split-off energies were typically 5% under the measured ones (in Carrier and Wei, arXiv:cond-mat/0403409), while its gaps are usually too narrow, and its spin splittings have had only one test against measurement (Sakano et al., arXiv:1205.3005)."}, "notes": ["The bands, and so the gap, were made self-consistent with spin–orbit coupling, with no atom moved.", "Coordinates of k are in the reciprocal axes of the conventional cell.", "The remaining notes are on the crystal's structure and ground state.", "The gap of a halide in r²SCAN+rVV10 is typically 25 to 35% too narrow, by our tests.", "With spin–orbit coupling a gap in r²SCAN+rVV10 is usually too narrow, so it needn't be nearer the real one than the gap without."], "caution": "The crystal's structure or ground state is in some doubt; see the notes after the results.", "values": {"r²SCAN_gap_without_the_coupling_eV": 1.87, "r²SCAN_gap_with_the_coupling_eV": 1.67, "valence_top_at": "near k = (0.5, 0.33, 0.5)", "conduction_bottom_at": "near k = (0.48, 0.48, 0.5)", "valence_spin_splitting_meV": 9, "valence_spin_splitting_coefficient_α_eV_Å": 0.39, "conduction_spin_splitting_meV": 37, "conduction_spin_splitting_coefficient_α_eV_Å": 0.79}, "structure": {"cell": {"a": 5.545, "b": 26.937, "c": 5.887}, "sites": [["Rb", "2a", 0, 0, 0], ["Rb", "4d", 0, 0.1743, 0.1488], ["Sn", "4d", 0, 0.3961, 0.1165], ["Br", "4d", 0, 0.2929, -0.0197], ["Br", "4d", 0, 0.4154, 0.6591], ["Cl", "2b", 0, 0.5, 0.1611], ["Cl", "4d", 0, 0.1024, 0.6378]], "relaxed_in": "r²SCAN+rVV10", "starting_structure": "a calculated one from the Alexandria database"}, "ground_state": {"method": "r²SCAN+rVV10", "program": "dft", "energy_above_hull_meV_per_atom": 64, "magnetic_order": "none"}, "notes_on_the_results": {"notes": ["Without the coupling, neither edge is a threefold level that lies clear of the other bands, so no split-off energy is given.", "Spins at the valence edge: the band's two branches lie 8.7 meV apart. The edge lies 0.078 Å⁻¹ from the zone-boundary point k = (0.5, 0, 0.5), where time reversal makes them meet, and 4.3 meV higher than the band there. Near that point they part by 2αk, with a linear coefficient α of 0.39 eV Å along [1 0 0], 0.07 along [0 1 0], and next to nothing at right angles to both. The edge's offset is partly in a direction with less splitting, and parts the levels only as 0.013 Å⁻¹ would at the largest α. The spins keep mostly to one axis, along [0 1 0]. Their component along it makes up 97% of their squared length, with each direction of k weighted by its splitting squared. Rashba's pattern makes up 50% of the spins' squared length, with the same weights.", "Spins at the conduction edge: the band's two branches lie 37 meV apart. The edge lies 0.114 Å⁻¹ from the zone-boundary point k = (0.5, 0, 0.5), where time reversal makes them meet, and 8.4 meV lower than the band there. Near that point they part by 2αk, with a linear coefficient α of 0.79 eV Å along [1 0 0] and next to nothing across it. The edge's offset is partly in a direction with less splitting, and parts the levels only as 0.024 Å⁻¹ would at the largest α. The spins keep mostly to one axis, along [0 1 0]. Their component along it makes up 100% of their squared length, with each direction of k weighted by its splitting squared. Rashba's pattern makes up 50% of the spins' squared length, with the same weights.", "The remaining notes are on the crystal's structure and ground state.", "The crystal's relaxation moved far from the starting structure."]}, "run_times": {"this_property": ["r²SCAN single point, 2 runs (12 atoms): 12 s (25 k-points) and 28 s (100 k-points) on 4 vCPUs (Intel Xeon).", "r²SCAN single point with band energies (12 atoms, 25 k-points, bands at 47 k-points): 16 s on 16 vCPUs (Intel Xeon).", "r²SCAN single point with band energies (12 atoms, 25 k-points, bands at 9 k-points): 19 s on 4 vCPUs (Intel Xeon).", "r²SCAN+SOC single point with band energies (12 atoms, 25 k-points, with a search for the band edges over many further k-points): 57 s on 16 vCPUs (Intel Xeon).", "Together these used 23 vCPU-minutes."]}}